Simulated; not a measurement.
{"formula": "La3Ni4Sn2", "space_group": "C2/m", "property": "electric field gradients and quadrupole couplings", "method": {"name": "r²SCAN", "program": "our DFT code", "known_error": "In our tests on 74 crystals, 83 quadrupole couplings of various elements lay typically 10% from the measured ones, and within 25% four times in five, though small ones can be far off."}, "notes": ["The gradients are for atoms at rest. Vzz is the tensor's principal value of largest size. A coupling is the size of eQVzz/h, for the isotope's tabulated quadrupole moment Q (Stone, IAEA, INDC(NDS)-0833, 2021). A site's number counts its element's sites in the structure's order.", "Spin–orbit coupling is left out, which can move the gradients at and beside Sn. In our tests it moved some heavy elements' by next to nothing, and Bi's in Bi₂Se₃ by over half."], "caution": "Some of these results are doubtful; see the notes after them.", "structure": {"cell": {"a": 10.378, "b": 4.415, "c": 8.496, "beta": 96.4}, "sites": [["La", "2a", 0, 0, 0], ["La", "4i", 0.3696, 0, 0.6202], ["Ni", "4i", 0.0753, 0, 0.6242], ["Ni", "4i", 0.2486, 0, 0.9185], ["Sn", "4i", 0.3307, 0, 0.2158]], "relaxed_in": "r²SCAN", "starting_structure": "a calculated one from the Alexandria database"}, "values": {"sites": {"La1": {"Vzz_1e21_V_per_m2": 7.87, "asymmetry": 0.62, "Vzz_axis": "at 74° to its shortest bond (to Ni)", "isotope": "139La", "quadrupole_coupling_size_MHz": 39.2, "highest_NQR_line_MHz": 8.06}, "La2": {"Vzz_1e21_V_per_m2": 7.26, "asymmetry": 0.12, "Vzz_axis": "at 63° to its shortest bond (to Ni)", "isotope": "139La", "quadrupole_coupling_size_MHz": 36.2, "highest_NQR_line_MHz": 7.74}, "Ni1": {"Vzz_1e21_V_per_m2": 5.32, "asymmetry": 0.11, "isotope": "61Ni", "quadrupole_coupling_size_MHz": 20.8, "highest_NQR_line_MHz": 10.4}, "Ni2": {"Vzz_1e21_V_per_m2": 7.69, "asymmetry": 0.39, "isotope": "61Ni", "quadrupole_coupling_size_MHz": 30.1, "highest_NQR_line_MHz": 15.4}, "Sn": {"Vzz_1e21_V_per_m2": -0.82, "asymmetry": 0.61}}}, "ground_state": {"method": "r²SCAN", "program": "our DFT code", "energy_above_hull_meV_per_atom": 60, "magnetic_order": "none"}, "notes_on_the_results": {"notes": ["The gradient at Ni1 and Ni2 is less sure than the known error says. In our repeats of gradients over 0.3 × 10²¹ V/m² that passed our other checks, our DFT code's and VASP's sizes differed by over a quarter at 17 of 48 sites of Ni and 12 of 44 of Ir, against 4% of all others.", "At Ni1, Ni2 and Sn, a coarser mesh of k-points may change the gradient by up to a quarter, or by 0.04 × 10²¹ V/m² where it is small."]}, "run_times": {"this_property": ["Our DFT code, r²SCAN single point with electric field gradients, 2 runs (9 atoms): 29 s (1,080 k-points) and 66 s (2,240 k-points) on 16 vCPUs (AMD EPYC)."]}}